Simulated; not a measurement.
{"formula": "ScZr2Cu", "space_group": "Immm", "property": "electric field gradients and quadrupole couplings", "method": {"name": "r²SCAN", "program": "dft", "known_error": "In our tests on 74 crystals, 83 quadrupole couplings of various elements lay typically 10% from the measured ones, and within 25% four times in five, though small ones can be far off."}, "notes": ["The gradients are for atoms at rest. Vzz is the tensor's principal value of largest size. A coupling is the size of eQVzz/h, for the isotope's tabulated quadrupole moment Q (Stone, IAEA, INDC(NDS)-0833, 2021)."], "caution": "Some of these results are doubtful; see the notes after them.", "structure": {"cell": {"a": 3.285, "b": 4.797, "c": 10.413}, "sites": [["Sc", "2a", 0, 0, 0], ["Zr", "4j", 0.5, 0, 0.2877], ["Cu", "2c", 0.5, 0.5, 0]], "relaxed_in": "r²SCAN", "starting_structure": "a calculated one from the Alexandria database"}, "values": {"sites": {"Sc": {"Vzz_1e21_V_per_m2": 2.44, "asymmetry": 0.97, "isotope": "45Sc", "quadrupole_coupling_size_MHz": 13.0, "highest_NQR_line_MHz": 2.51}, "Zr": {"Vzz_1e21_V_per_m2": 9.74, "asymmetry": 0.06, "isotope": "91Zr", "quadrupole_coupling_size_MHz": 41.5, "highest_NQR_line_MHz": 12.4}, "Cu": {"Vzz_1e21_V_per_m2": -0.26, "asymmetry": 0.64, "Vzz_axis": "along a", "isotope": "63Cu", "quadrupole_coupling_size_MHz": 1.37, "highest_NQR_line_MHz": 0.73}}}, "ground_state": {"method": "r²SCAN", "program": "dft", "energy_above_hull_meV_per_atom": 85, "magnetic_order": "none"}, "notes_on_the_results": {"notes": ["By Löwdin's projections, Cu's d orbitals hold 9.68 electrons, and dxy + dx²−y² − (dxz + dyz)/2 − dz² is +0.01, with z along the axis of Vzz. These counts move charge from anions to cations, so they compare only between sites with like neighbours, and to about 0.03 electron. A positive imbalance makes Vzz more positive, but uneven p orbitals, which aren't counted, often outweigh it.", "At Sc and Zr, a coarser mesh of k-points may change the gradient by up to a quarter, or by 0.04 × 10²¹ V/m² where it is small.", "Where the asymmetry is near 1, Vzz's sign and axis say little.", "The remaining notes are on the crystal's structure and ground state.", "Another structure of this formula, one from Alexandria in space group I4/mmm, lies 35 meV per atom below the crystal."]}, "run_times": {"this_property": ["r²SCAN single point with electric field gradients, 2 runs (4 atoms): 27 s (5,184 k-points) and 41 s (12,288 k-points) on 16 vCPUs (Intel Xeon).", "r²SCAN single point (4 atoms, 2,560 k-points): 47 s on 4 vCPUs (Intel Xeon).", "Together these used 21 vCPU-minutes."]}}